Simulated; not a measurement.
{"formula": "Ba2LaBiO6", "space_group": "Fm-3m", "property": "refractive index and optical absorption", "method": {"name": "r²SCAN by independent particles, moved to HSE06's gap, without excitons, local fields, phonons or spin–orbit coupling", "program": "dft", "known_error": "In our tests on 54 crystals with direct gaps over 1.2 eV, it missed the refractive index measured below the gap by 3% on average, while Abbe numbers were about a quarter too high, and absorption near the edge was often only half the measured."}, "notes": ["If p, d or f levels of Bi form a band edge, spin–orbit coupling mixes them, which can brighten a weak or forbidden transition, though not one that parity forbids. r²SCAN misplaces the f levels of La, so the transitions from or to them are unreliable.", "The onsets share the error of HSE06's gap. In our tests on 150 semiconductors to which it gave 1 to 4 eV, HSE06 missed the measured gap by 0.3 eV on average, and was up to about 1 eV too narrow in ionic ones.", "The remaining notes are on the crystal's structure and ground state.", "The gap in r²SCAN is typically 20 to 30% too narrow, by our tests."], "structure": {"cell": {"a": 8.843}, "sites": [["Ba", "8c", 0.25, 0.25, 0.25], ["La", "4a", 0, 0, 0], ["Bi", "4b", 0.5, 0.5, 0.5], ["O", "24e", 0.2635, 0, 0]], "relaxed_in": "r²SCAN", "starting_structure": "a calculated one from the Open Quantum Materials Database"}, "values": {"refractive_index_at_long_wavelengths": 2.02, "electronic_permittivity": 4.07, "refractive_index_at_589_nm": 2.07, "abbe_number": 27, "onset_of_direct_absorption_at_1_per_μm_eV": 4.52, "onset_above_band_gap_eV": 0.71, "onset_of_direct_absorption_at_10_per_μm_eV": 4.67, "direct_absorption_at_589_nm_per_μm": 0, "efficiency_of_an_ideal_solar_cell_0.5_μm_thick_by_direct_absorption_percent": 0.0}, "ground_state": {"method": "r²SCAN", "program": "dft", "energy_above_hull_meV_per_atom": 29, "magnetic_order": "none"}, "notes_on_the_results": {"notes": ["Every transition is moved up by 1.01 eV, which makes the least direct gap 4.06 eV, as in HSE06. The band gap in HSE06 is 3.81 eV, and without phonons nothing is absorbed between the two.", "The transition across r²SCAN's least direct gap, at X, is forbidden or nearly so: its Kane energy 2|p|²/m is under 0.01 eV. The first transition at that point whose mean Kane energy is 1 eV or more lies 0.57 eV higher.", "Direct absorption that is under 1 per μm, but can still matter in a thick piece, begins at the least direct gap of 4.06 eV.", "Up to 11 eV, the mean ε₂, smoothed by 0.1 eV, has peaks of 4.1 at 4.8 eV and 7.7 at 8.1 eV.", "Spin–orbit coupling, which is left out, narrows the band gap by 0.08 eV, but hardly changes the least direct one.", "The remaining notes are on the crystal's structure and ground state.", "The crystal lies 29 meV per atom above another structure of this formula, one from the Materials Project in space group C2/m."]}, "run_times": {"this_property": ["HSE06 single point with band energies (10 atoms, 4×4×4 k-mesh, bands at 1 k-point): 11 s on 16 vCPUs (AMD EPYC).", "r²SCAN single point with independent-particle optics (10 atoms, 5×5×5 k-mesh, 99 bands, k·p interpolation between the k-points): 21 s on 4 vCPUs (AMD EPYC).", "r²SCAN single point with independent-particle optics (10 atoms, 5×5×5 k-mesh, 1 k-point for the optics, 40 empty bands): 8 s on 4 vCPUs (AMD EPYC).", "Together these used 4.9 vCPU-minutes."]}}